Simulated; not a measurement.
{"formula": "CdZn2Te3", "space_group": "Cc", "property": "point defect", "of": {"defect": "Zn vacancy", "site": ["Zn", "4a", 0.0008, 0.2542, 0.5026]}, "method": {"name": "r²SCAN+rVV10 supercell at one k-point, searched from several starting structures in PBEsol, corrected for its size, and set against HSE06's band edges", "program": "VASP 6.6.1, with our DFT code for the band edges and the permittivity, and pydefect 0.10.1 for the correction"}, "notes": ["Charges from +4 to −2 were calculated, in a supercell of 48 atoms whose images lie 11.6 Å apart. There, at one mean-value k-point, away from Γ, VASP relaxed 28 defect structures with PBEsol, and then, with r²SCAN+rVV10, the best at each charge that the defect held. A relaxation stops, often at its first step in the second functional, once it is predicted to gain under 4 meV more in the first or 8 meV in the second, and that gain is counted. One that runs out of steps may have up to 50 meV left. The size correction (after Kumagai and Oba) uses a static permittivity of 10.4 to 10.5 by axis. Of two sites it is on the one that is lowest at a charge of −2, by 0.03 eV in PBEsol. Its other charges were started only there, and on another site its levels may differ.", "At a charge of 0 or above, the vacancy's holes can bond the anions around it in many ways. So further starting structures brought those anions together, or moved one towards the empty site. The most promising new structures, if any, were also relaxed in r²SCAN+rVV10, and count where it finds them clearly lower. A still lower one isn't ruled out.", "Only the nearest neighbours are listed, so longer bonds may be left out.", "The remaining notes are on the crystal's structure and ground state.", "The gap in r²SCAN+rVV10 is typically 20 to 30% too narrow, by our tests.", "With spin–orbit coupling a gap in r²SCAN+rVV10 is usually too narrow, so it needn't be nearer the real one than the gap without."], "caution": "Some of these results are doubtful; see the notes after them.", "values": {"host_band_gap_eV": 2.01, "stable_charges": [0, -2], "transition_levels": [{"charges": "0/-2", "above_valence_band_eV": 0.38, "below_conduction_band_eV": 1.63}], "formation_energy_with_fermi_level_at_valence_band_top_eV": {"+3": 2.38, "+2": 2.16, "0": 1.77, "-2": 2.53}, "formation_energy_with_fermi_level_in_mid_gap_eV": 0.51, "growth_for_these_energies": {"favours_the_defect": "most", "chemical_potentials_from_elements_at_0_K_eV": {"Zn": -1.07}, "in_equilibrium_with": ["the phases into which the crystal would decompose, in its place", "elemental Te", "solid ZnTe from the Materials Project"]}, "opposite_growth": {"chemical_potentials_from_elements_at_0_K_eV": {"Zn": -0.04}, "in_equilibrium_with": ["the phases into which the crystal would decompose, in its place", "elemental Cd", "solid CdTe from the Materials Project", "solid ZnTe from the Materials Project"], "adds_to_formation_energy_eV": 1.03}}, "structure": {"cell": {"a": 7.614, "b": 13.23, "c": 7.596, "beta": 109.18}, "sites": [["Cd", "4a", 0, 0.086, 0], ["Zn", "4a", 0.0006, 0.4169, 0.0019], ["Zn", "4a", 0.0008, 0.2542, 0.5026], ["Te", "4a", 0.1092, 0.4183, 0.3699], ["Te", "4a", 0.133, 0.2598, 0.8716], ["Te", "4a", 0.1357, 0.0927, 0.3904]], "relaxed_in": "r²SCAN+rVV10", "starting_structure": "a calculated one from the Alexandria database"}, "ground_state": {"method": "r²SCAN+rVV10", "program": "our DFT code", "energy_above_hull_meV_per_atom": 5, "magnetic_order": "none"}, "notes_on_the_results": {"notes": ["Aligned by the mean electrostatic potential, HSE06's valence-band top lies 0.25 eV below r²SCAN+rVV10's, and its conduction-band bottom 0.21 eV above r²SCAN+rVV10's, whose gap is 1.56 eV with the supercell's settings. These values leave out spin–orbit coupling, which narrows the ground state's gap by 0.27 eV. Unless it is said below, a deep level stays put while those edges move, so its depth changes by that edge's shift.", "The level (0/−2) takes more than one electron at once (negative U), and there the charge −1 lies 0.16 eV higher by a hydrogen-like estimate. No positive state was found to be stable in the gap (though the crossing (+2/0) lies only 0.19 eV inside the valence band).", "At a charge of −2, its 4 nearest Te (at first 2.64 Å away) move about 0.2 Å inwards. At a charge of 0, one Te atom nearby moves 1.1 Å towards the site, and then has 2 Cd at 2.86 Å and 1 Te at 2.92 Å.", "At a charge of +2 it or the atoms near it can rearrange, but the best such structure that was found misses being stable by 0.39 eV where it comes nearest: one Te atom nearby moves 3.1 Å, into the empty site, and then has 3 Te at 2.88 to 2.97 Å.", "These energies put the crystal 5 meV per atom above its competing phases of other formulas, which is within the functional's error, so it is taken as level with them, which narrows the chemical potentials' range or fixes them.", "With the Fermi level at the valence-band top, the formation energy is 2.99 eV at a charge of +4 and 2.98 eV at +1. By these runs those charges are never stable, and in a larger cell the defect may not keep them.", "With the Fermi level less than 0.75 eV below the conduction-band bottom its energy is below zero, so it would form until it had pushed the Fermi level back."], "on_the_method": {"known_error": "This sort of defect wasn't checked systematically, but donors' levels deeper than 0.1 eV were 0.4 eV from measured ones on average, and anion vacancies' 0.6 eV; formation energies were 0.5 eV off for Schottky and Frenkel pairs, nearly all in halides, and a like calculation of neutral oxygen vacancies was 0.8 eV off."}}, "run_times": {"this_property": ["Our DFT code, r²SCAN single point, 2 runs (12 atoms): 14 s (3×3×3 k-mesh) and 1.9 min (5×5×5 k-mesh) on 4 vCPUs.", "Our DFT code, r²SCAN single point with band energies (12 atoms, 3×3×3 k-mesh, bands at 72 k-points): 14 s on 16 vCPUs (AMD EPYC).", "Our DFT code, r²SCAN single point with band energies (12 atoms, 3×3×3 k-mesh, bands at 5 k-points): 17 s on 4 vCPUs (Intel Xeon Platinum 8488C).", "Our DFT code, HSE06 single point (12 atoms, 3×3×3 k-mesh): 80 s on 16 vCPUs (Intel Xeon).", "Our DFT code, r²SCAN single point with band energies (12 atoms, 4×4×4 k-mesh, bands at 4 k-points): 27 s on 4 vCPUs (Intel Xeon Platinum 8488C).", "Our DFT code, r²SCAN DFPT Γ-point phonons, permittivity and Born charges with their ground state (12 atoms, 36 k-points, 135-point k-mesh for the density and further k-points of its own for the field's response): 2.5 min on 16 vCPUs (AMD EPYC).", "pydefect, finite-size charge corrections, 20 runs: 2 to 3 s each on 4 vCPUs (AMD EPYC), summing to 44 s.", "Its runs, timed or not, include those on the perfect crystal, and any on an element, but not those behind its hull of competing phases."]}}